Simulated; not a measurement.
{"formula": "Y4Ti3GeO14", "space_group": "R-3m", "property": "point defect", "of": {"defect": "Nb on Ti's site"}, "method": {"name": "HSE06 supercell at one k-point, with the atoms held where r²SCAN left them after a search in PBEsol, and corrected for its size", "program": "VASP 6.6.1, with our DFT code for the band gap and the permittivities, and pydefect 0.10.1 for the correction"}, "notes": ["Charges from +1 to −1 were calculated, in a supercell of 88 atoms whose images lie 10.1 Å apart. There, at one mean-value k-point, away from Γ, VASP relaxed ten defect structures with PBEsol, and then, with r²SCAN, the best at each charge that the defect held. A relaxation stops, often at its first step in the second functional, once it is predicted to gain under 4 meV more in the first or 8 meV in the second, and that gain is counted. One that runs out of steps may have up to 50 meV left. The size correction (after Kumagai and Oba) uses a static permittivity of 42 to 103 by axis.", "VASP then ran HSE06 on four of the defect's structures and on the perfect cell, with the atoms held. Those are the states that were stable in r²SCAN or might become so, with any other spin that lay lowest in PBEsol but that neither of the two could hold, and the hybrid hasn't tested any other charge. The valence-band top is the perfect cell's highest level, moved by r²SCAN's step from its k-point to the true top, and the gap of 4.5 eV is HSE06's by our DFT code.", "Where Nb has a partly filled d or f shell, its levels are less sure, since its structures and spins come from semilocal functionals, and a hybrid too can misplace such a shell.", "Each charge's spin was chosen at a k-point that splits degenerate levels, and in PBEsol unless another came close there, so a higher one may be the true one. Only the nearest neighbours are listed, so longer bonds may be left out.", "The remaining notes are on the crystal's structure and ground state.", "In a wide-gap oxide of Ti, V, Nb, Ta, Mo or W, the gap in r²SCAN is typically 0 to 15% below the measured edge of absorption, by our tests."], "caution": "Some of these results are doubtful; see the notes after them.", "values": {"host_band_gap_eV": 4.49, "stable_charges": [1, 0, -1], "transition_levels": [{"charges": "+1/0", "above_valence_band_eV": 3.67, "below_conduction_band_eV": 0.83}, {"charges": "0/-1", "above_valence_band_eV": 4.0, "below_conduction_band_eV": 0.49}]}, "structure": {"cell": {"a": 7.116, "c": 17.373}, "sites": [["Y", "3a", 0, 0, 0], ["Y", "9d", 0.5, 0, 0.5], ["Ti", "9e", 0.5, 0, 0], ["Ge", "3b", 0, 0, 0.5], ["O", "6c", 0, 0, 0.1255], ["O", "18h", 0.132, 0.868, 0.4435], ["O", "18h", 0.1362, 0.8638, 0.6949]], "relaxed_in": "r²SCAN", "starting_structure": "a guess, made by putting other elements into another crystal's structure, and relaxing or resizing it with learned potentials"}, "ground_state": {"method": "r²SCAN", "program": "our DFT code", "energy_above_hull_meV_per_atom": 6, "magnetic_order": "none"}, "notes_on_the_results": {"notes": ["As the Fermi level rises through the gap, the defect's charge goes from +1 to 0, then −1. (+1/0) lies 3.67 eV above the valence-band top and 0.83 eV below the conduction-band bottom. (0/−1) lies 4.00 eV above the valence-band top and 0.49 eV below the conduction-band bottom.", "Counting from the valence-band top, the study from r²SCAN's energies, in the same gap, has (+1/0) at 3.72 eV; (0/−1) at 3.85 eV. That study's energy at a charge of 0 isn't plain r²SCAN's, whose self-interaction tends to spread a carrier. The trapped electron's energy is taken from its orbital, as calculated in the same structure without that carrier.", "At a charge of +1, it has 6 O at 1.99 Å, where Ti had 6 O at 1.96 Å. At a charge of 0, with one unpaired electron and 87% of the atoms' spin on one Nb, it has 6 O at 2.04 Å, where Ti had 6 O at 1.96 Å. At a charge of −1, it has 6 O at 2.01 to 2.11 Å, where Ti had 6 O at 1.96 Å.", "With self-interaction taken out, the study in r²SCAN traps an electron 0.77 eV from the conduction-band bottom, at a charge of 0. Methods can differ by half an eV or more on such a carrier, even on one structure.", "In the study in r²SCAN, the last electron at a charge of −1 is bound hardly more deeply, if at all, than one that traps itself in the perfect crystal, which gains 0.56 eV with its self-interaction avoided. So it may belong or pass to the host, and that charge may not be stable. In such a compound of Ti, HSE06's gap may be too wide as well as too narrow, and the levels' depths err with it."], "on_the_method": {"known_error": "Twenty donors' levels were 0.13 eV from measured ones on average, but the eight deeper than 0.1 eV were 0.3 off and the worst 1.2."}}, "run_times": {"this_property": ["Our DFT code, r²SCAN single point (22 atoms, 50 k-points): 5 s on 4 vCPUs (AMD EPYC).", "Our DFT code, HSE06 single point with band energies (22 atoms, 3×3×3 k-mesh, bands at 2 k-points): 47 s on 16 vCPUs (AMD EPYC).", "Our DFT code, r²SCAN single point with band energies (22 atoms, 4×4×4 k-mesh, bands at 4 k-points): 7 s on 4 vCPUs (AMD EPYC).", "Our DFT code, r²SCAN DFPT Γ-point phonons, permittivity and Born charges with their ground state (22 atoms, 50 k-points, further k-points of its own for the field's response): 40 s on 16 vCPUs (AMD EPYC).", "pydefect, finite-size charge corrections, 15 runs: 2 to 4 s each on 4 vCPUs, summing to 37 s.", "Its runs, timed or not, include those on the perfect crystal, and the semilocal search for the defect's structures."]}}